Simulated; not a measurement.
{"formula": "Ba2Sr3As4", "space_group": "P2_1/c", "property": "point defect", "of": {"defect": "Te on As's site", "site": ["As", "4e", 0.3954, 0.5349, 0.6785]}, "method": {"name": "HSE06 supercell at one k-point, with the atoms held where r²SCAN+rVV10 left them after a search in PBEsol, and corrected for its size", "program": "VASP 6.6.1, with our DFT code for the band gap and the permittivities, and pydefect 0.10.1 for the correction", "known_error": "Twenty donors' levels were 0.13 eV from measured ones on average, but the eight deeper than 0.1 eV were 0.3 off and the worst 1.2."}, "notes": ["Only the nearest neighbours are listed, so longer bonds may be left out."], "caution": "Some of these results are doubtful; see the notes after them.", "structure": {"cell": {"a": 8.911, "b": 8.352, "c": 8.284, "beta": 114.13}, "sites": [["Ba", "4e", 0.3058, 0.1785, 0.4529], ["Sr", "2a", 0, 0, 0], ["Sr", "4e", 0.2854, 0.6516, 0.288], ["As", "4e", 0.003, 0.1085, 0.6097], ["As", "4e", 0.3954, 0.5349, 0.6785]], "relaxed_in": "r²SCAN+rVV10", "starting_structure": "a guess, made by putting other elements into another crystal's structure, and relaxing or resizing it with learned potentials"}, "values": {"host_band_gap_eV": 1.29, "stable_charges": null, "transition_levels": [{"charges": "+1/-1", "above_valence_band_eV": null, "below_conduction_band_eV": null}]}, "ground_state": {"method": "r²SCAN+rVV10", "program": "our DFT code", "energy_above_hull_meV_per_atom": 0, "magnetic_order": "none"}, "notes_on_the_results": {"notes": ["Charges from +1 to −1 were calculated, in a supercell of 54 atoms whose images lie 11.8 Å apart. There, at one k-point, VASP relaxed ten defect structures with PBEsol, and then, with r²SCAN+rVV10, the best at each charge that the defect held. A relaxation stops, often at its first step in the second functional, once it is predicted to gain under 4 meV more in the first or 8 meV in the second, and that gain is counted. One that runs out of steps may have up to 50 meV left. The size correction (after Kumagai and Oba) uses a static permittivity of 18 to 21 by axis. Of two sites it is on the one that is lowest at a charge of +1, by 0.88 eV in PBEsol. Its other charges were started only there, and on another site its levels may differ.", "VASP then ran HSE06 on two of the defect's structures and on the perfect cell, with the atoms held. Those are the states that were stable in r²SCAN or might become so, and the hybrid hasn't tested any other charge. The valence-band top is the perfect cell's highest level, moved by r²SCAN's step from its k-point to the true top, and the gap of 1.3 eV is HSE06's by our DFT code.", "The study in r²SCAN has these doubts. At a charge of −1, but for the move of the conduction-band bottom to HSE06's, electrons are bound hardly more deeply than in the perfect crystal, if at all, and may lie on the host. So that charge isn't counted. Whether a charge more negative than +1 is stable isn't known, since that turns on an energy that this method can't give. The hybrid ran only on its structures, so a level beside a charge of −1 isn't settled here either.", "As the Fermi level rises through the gap, the defect's charge seems to go from +1 to −1. (+1/−1) isn't settled: at a charge of 0, its electron might trap itself in so polar a crystal, and no distortion that would trap it was calculated. Whatever that state's energy, the charges +1 and −1 cross 0.81 eV above the valence-band top and 0.48 eV below the conduction-band bottom, so the donor level is at least that deep. The charge of −1 may not be stable at all, since the state at a charge of 0 may lie lower.", "Counting from the valence-band top, the study from r²SCAN+rVV10's energies, in the same gap, has (+1/−1) unsettled at 0.74 eV. Not all of that study's levels are settled.", "At a charge of +1, it has 4 Sr at 3.19 to 3.40 Å and 3 Ba at 3.40 to 3.52 Å, where As had 4 Sr at 3.06 to 3.23 Å and 3 Ba at 3.23 to 3.43 Å. At a charge of −1, it has 4 Sr at 3.26 to 3.38 Å and 4 Ba at 3.41 to 3.97 Å, where As had 4 Sr at 3.06 to 3.23 Å and 4 Ba at 3.23 to 4.05 Å.", "The remaining notes are on the crystal's structure and ground state.", "At its size, the gap in r²SCAN+rVV10 is typically 20 to 40% too narrow, by our tests, and can be under half the real one."]}, "run_times": {"this_property": ["Our DFT code, r²SCAN single point (18 atoms, 16 k-points): 13 s on 4 vCPUs (Intel Xeon).", "Our DFT code, r²SCAN single point (18 atoms, 72 k-points): 20 s on 16 vCPUs (Intel Xeon).", "Our DFT code, r²SCAN single point with band energies, 4 runs (18 atoms, 16 k-points): from 10 s (bands at 20 k-points) to 20 s (bands at 55 k-points) on 16 vCPUs (Intel Xeon), summing to 61 s.", "Our DFT code, r²SCAN single point with band energies, 3 runs (18 atoms): from 24 s (16 k-points, bands at 5 k-points) to 43 s (36 k-points, bands at 4 k-points) on 4 vCPUs (Intel Xeon), summing to 92 s.", "Our DFT code, HSE06 single point with band energies (18 atoms, 36 k-points, bands at 7 k-points): 10 min on 32 vCPUs (Intel Xeon).", "Our DFT code, r²SCAN DFPT Γ-point phonons, permittivity and Born charges with their ground state (18 atoms, 40 k-points, 192-point k-mesh for the field's response in a reduced basis): 27 min on 16 vCPUs (Intel Xeon).", "pydefect, finite-size charge corrections, 11 runs: 2 s each on 4 vCPUs (AMD EPYC), summing to 22 s.", "Its runs, timed or not, include those on the perfect crystal, and the semilocal search for the defect's structures."]}}